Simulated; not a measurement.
{"formula": "Zn4SeS3", "space_group": "P-43m", "property": "second-order optical susceptibility", "method": {"name": "r²SCAN perturbation theory to third order, for the electrons at low frequency with the ions held", "program": "The DFT code, with our own scripts for the figures over directions", "known_error": "In our tests on 17 crystals with gaps over 1.5 eV in r²SCAN, a main entry was typically 15% from the one measured with infrared light and at worst 3 times it, in NaNO₂, and small entries were far rougher."}, "notes": ["The response has local fields but no excitons, and keeps r²SCAN's own gap, which is about 2.4 eV on its k-mesh, though a mesh can miss the band edges.", "d is half of χ⁽²⁾, in Voigt's notation with x, y and z along a, b and c. Symmetry, and Kleinman's at low frequency, gives the entries that aren't listed, and all change sign in the inverted crystal.", "A powder's d is Kurtz and Perry's root mean square over orientations, which ignores phase matching. The largest d is a size, without its sign.", "A direction in square brackets is a lattice vector's.", "The remaining notes are on the crystal's structure and ground state.", "The gap in r²SCAN is typically 20 to 30% too narrow, by our tests."], "structure": {"cell": {"a": 5.459}, "sites": [["Zn", "4e", 0.2563, 0.2563, 0.2563], ["Se", "1a", 0, 0, 0], ["S", "3c", 0, 0.5, 0.5]], "relaxed_in": "r²SCAN", "starting_structure": "an ordered model of a disordered alloy, made by putting other elements into a structure from the Materials Project or the Crystallography Open Database and relaxing it with the learned potential PET-OMat"}, "values": {"powder_d_pm_per_V": 10.3, "largest_d_with_pump_and_harmonic_polarised_alike_pm_per_V": 14.1, "light_polarised_for_that_d": "along [111]", "d_pm_per_V": {"d14": -12.2}, "refractive_index": 2.38, "miller_ratio_pm_per_V": 0.102}, "ground_state": {"method": "r²SCAN", "program": "dft", "energy_above_hull_meV_per_atom": 8, "magnetic_order": "none"}, "notes_on_the_results": {"notes": ["Miller's ratio is the powder's d over the cube of the mean linear susceptibility. The run bounds its own numerical error at 0.04 pm/V in an entry of d."]}, "run_times": {"this_property": ["r²SCAN DFPT Raman tensors and χ⁽²⁾ with their ground state (8 atoms, 5×5×5 k-mesh, 6×6×6 k-mesh for the density and further k-points of its own for the field's response): 49 s on 16 vCPUs (AMD EPYC)."]}}